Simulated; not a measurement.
{"formula": "AlMoO(PO4)2", "space_group": "P4/ncc", "property": "infrared spectrum", "method": {"name": "r²SCAN+U (U = 2.7 eV on Mo), from the harmonic vibrations at Γ and the Born charges, with those charges from Berry phases, and with the electronic permittivity in HSE06", "program": "dft", "known_error": "In our tests of r²SCAN on 200 measured infrared and Raman lines of 41 crystals, half of the frequencies were within 1.6% and nine in ten within 7%, soft ones worst, but no intensity was compared with a measurement; none of those tests was on a magnet."}, "notes": ["By symmetry, the optical modes are 9A1g + 9B1g + 8B2g + 21Eg, seen in Raman spectra alone; 10A2u + 20Eu, seen in infrared spectra alone; and 10A1u + 10A2g + 8B1u + 7B2u, seen in neither.", "Only a few kinds of bond are examined in naming a mode's motion, so it may also stretch others.", "The lines are at their harmonic, transverse frequencies. Stability away from Γ wasn't calculated. Intensities are areas, averaged over directions and for a mole of the formula as it's written. A relative one has the largest as 100, and is null where symmetry forbids the line. Brackets give the direction of the field that is absorbed. Only the main shares of the kinetic energy are given.", "The remaining notes are on the crystal's structure and ground state.", "The gap in r²SCAN+U may be too narrow, but a U on Mo or W can also open a gap in a crystal that is really a metal.", "r²SCAN+U can choose the wrong magnetic order, or give one to a crystal that really has none.", "A U can give moments to a compound with one d electron that really has none, as it does the metal SrVO₃, and VO₂, whose ions really pair."], "caution": "Some of these results are doubtful; see the notes after them.", "structure": {"origin_choice": 2, "cell": {"a": 8.812, "c": 8.718}, "sites": [["Al", "4b", 0.75, 0.25, 0], ["Mo", "4c", 0.25, 0.25, 0.1708], ["P", "8f", 0.0651, 0.9349, 0.25], ["O", "4c", 0.25, 0.25, 0.4793], ["O", "16g", 0.085, 0.1067, 0.2265], ["O", "16g", 0.1178, 0.6512, 0.6084]], "relaxed_in": "r²SCAN+U (U = 2.7 eV on Mo)", "starting_structure": "a measured one from the Crystallography Open Database"}, "values": {"infrared_active_lines": 30, "strongest_line_cm-1": 976, "its_intensity_km_per_mol": 5045, "total_intensity_km_per_mol": 12689, "highest_polar_longitudinal_frequency_cm-1": 1242, "lines": [{"frequency_cm-1": 45, "symmetry": "A1g", "relative_intensity": null, "raman_active": true, "kinetic_energy": "O 67%, Mo 31%"}, {"frequency_cm-1": 52, "symmetry": "Eg", "relative_intensity": null, "raman_active": true, "kinetic_energy": "O 89%"}, {"frequency_cm-1": 59, "symmetry": "Eu (⊥ c)", "relative_intensity": 0, "raman_active": false, "kinetic_energy": "O 91%"}, {"frequency_cm-1": 83, "symmetry": "Eg", "relative_intensity": null, "raman_active": true, "kinetic_energy": "O 76%, P 18%"}, {"frequency_cm-1": 85, "symmetry": "A2g", "relative_intensity": null, "raman_active": false, "kinetic_energy": "Mo 73%, O 24%"}, {"frequency_cm-1": 89, "symmetry": "B1g", "relative_intensity": null, "raman_active": true, "kinetic_energy": "O 56%, P 30%"}, {"frequency_cm-1": 92, "symmetry": "Eg", "relative_intensity": null, "raman_active": true, "kinetic_energy": "O 44%, Mo 29%, P 18%"}, {"frequency_cm-1": 107, "symmetry": "Eu (⊥ c)", "relative_intensity": 0, "raman_active": false, "kinetic_energy": "O 80%"}, {"frequency_cm-1": 118, "symmetry": "A1u", "relative_intensity": null, "raman_active": false, "kinetic_energy": "Mo 57%, O 41%"}, {"frequency_cm-1": 127, "symmetry": "B1u", "relative_intensity": null, "raman_active": false, "kinetic_energy": "O 83%, P 17%"}, {"frequency_cm-1": 130, "symmetry": "A2g", "relative_intensity": null, "raman_active": false, "kinetic_energy": "O 81%, P 17%"}, {"frequency_cm-1": 130, "symmetry": "Eg", "relative_intensity": null, "raman_active": true, "kinetic_energy": "O 48%, Mo 25%, P 19%"}, {"frequency_cm-1": 141, "symmetry": "B2u", "relative_intensity": null, "raman_active": false, "kinetic_energy": "O 98%"}, {"frequency_cm-1": 144, "symmetry": "Eu (⊥ c)", "relative_intensity": 0, "raman_active": false, "kinetic_energy": "O 68%, Mo 19%"}, {"frequency_cm-1": 145, "symmetry": "A2u (∥ c)", "relative_intensity": 0, "raman_active": false, "kinetic_energy": "Mo 45%, O 40%"}, {"frequency_cm-1": 159, "symmetry": "Eu (⊥ c)", "relative_intensity": 0, "raman_active": false, "kinetic_energy": "O 61%, P 19%"}, {"frequency_cm-1": 171, "symmetry": "A1u", "relative_intensity": null, "raman_active": false, "kinetic_energy": "O 53%, P 29%"}, {"frequency_cm-1": 176, "symmetry": "Eg", "relative_intensity": null, "raman_active": true, "kinetic_energy": "O 84%"}, {"frequency_cm-1": 180, "symmetry": "A1g", "relative_intensity": null, "raman_active": true, "kinetic_energy": "Mo 50%, O 46%"}, {"frequency_cm-1": 185, "symmetry": "B1u", "relative_intensity": null, "raman_active": false, "kinetic_energy": "O 85%"}, {"frequency_cm-1": 185, "symmetry": "A2g", "relative_intensity": null, "raman_active": false, "kinetic_energy": "O 86%"}, {"frequency_cm-1": 193, "symmetry": "B1g", "relative_intensity": null, "raman_active": true, "kinetic_energy": "O 91%"}, {"frequency_cm-1": 194, "symmetry": "Eg", "relative_intensity": null, "raman_active": true, "kinetic_energy": "O 71%, Mo 20%"}, {"frequency_cm-1": 195, "symmetry": "Eu (⊥ c)", "relative_intensity": 0, "raman_active": false, "kinetic_energy": "O 66%, Mo 17%"}, {"frequency_cm-1": 196, "symmetry": "B2g", "relative_intensity": null, "raman_active": true, "kinetic_energy": "O 99%"}, {"frequency_cm-1": 199, "symmetry": "A2u (∥ c)", "relative_intensity": 0, "raman_active": false, "kinetic_energy": "O 83%, P 17%"}, {"frequency_cm-1": 203, "symmetry": "A1u", "relative_intensity": null, "raman_active": false, "kinetic_energy": "O 78%, Mo 21%"}, {"frequency_cm-1": 219, "symmetry": "B2g", "relative_intensity": null, "raman_active": true, "kinetic_energy": "O 45%, P 34%, Al 21%"}, {"frequency_cm-1": 224, "symmetry": "Eg", "relative_intensity": null, "raman_active": true, "kinetic_energy": "O 81%"}, {"frequency_cm-1": 232, "symmetry": "B1g", "relative_intensity": null, "raman_active": true, "kinetic_energy": "O 90%"}, {"frequency_cm-1": 240, "symmetry": "Eu (⊥ c)", "relative_intensity": 0, "raman_active": false, "kinetic_energy": "O 81%"}, {"frequency_cm-1": 257, "symmetry": "A2u (∥ c)", "relative_intensity": 0, "raman_active": false, "kinetic_energy": "O 84%"}, {"frequency_cm-1": 267, "symmetry": "B1u", "relative_intensity": null, "raman_active": false, "kinetic_energy": "O 95%"}, {"frequency_cm-1": 271, "symmetry": "Eu (⊥ c)", "relative_intensity": 2, "raman_active": false, "kinetic_energy": "O 80%"}, {"frequency_cm-1": 274, "symmetry": "Eg", "relative_intensity": null, "raman_active": true, "kinetic_energy": "O 78%"}, {"frequency_cm-1": 276, "symmetry": "A1g", "relative_intensity": null, "raman_active": true, "kinetic_energy": "O 74%, P 24%"}, {"frequency_cm-1": 277, "symmetry": "A2g", "relative_intensity": null, "raman_active": false, "kinetic_energy": "O 91%"}, {"frequency_cm-1": 291, "symmetry": "Eu (⊥ c)", "relative_intensity": 0, "raman_active": false, "kinetic_energy": "O 54%, Mo 43%"}, {"frequency_cm-1": 305, "symmetry": "Eg", "relative_intensity": null, "raman_active": true, "kinetic_energy": "O 54%, Mo 45%"}, {"frequency_cm-1": 310, "symmetry": "B2u", "relative_intensity": null, "raman_active": false, "kinetic_energy": "O 71%, P 29%"}, {"frequency_cm-1": 371, "symmetry": "B2g", "relative_intensity": null, "raman_active": true, "kinetic_energy": "O 97%"}, {"frequency_cm-1": 371, "symmetry": "B2u", "relative_intensity": null, "raman_active": false, "kinetic_energy": "O 95%"}, {"frequency_cm-1": 374, "symmetry": "Eg", "relative_intensity": null, "raman_active": true, "kinetic_energy": "O 93%"}, {"frequency_cm-1": 377, "symmetry": "Eu (⊥ c)", "relative_intensity": 2, "raman_active": false, "kinetic_energy": "O 86%"}, {"frequency_cm-1": 388, "symmetry": "A1g", "relative_intensity": null, "raman_active": true, "kinetic_energy": "O 96%"}, {"frequency_cm-1": 391, "symmetry": "A2u (∥ c)", "relative_intensity": 9, "raman_active": false, "kinetic_energy": "O 57%, Al 40%"}, {"frequency_cm-1": 391, "symmetry": "B1g", "relative_intensity": null, "raman_active": true, "kinetic_energy": "O 64%, Al 33%"}, {"frequency_cm-1": 393, "symmetry": "A1u", "relative_intensity": null, "raman_active": false, "kinetic_energy": "O 94%"}, {"frequency_cm-1": 398, "symmetry": "Eg", "relative_intensity": null, "raman_active": true, "kinetic_energy": "O 57%, Al 36%"}, {"frequency_cm-1": 404, "symmetry": "Eu (⊥ c)", "relative_intensity": 0, "raman_active": false, "kinetic_energy": "O 89%"}, {"frequency_cm-1": 407, "symmetry": "Eg", "relative_intensity": null, "raman_active": true, "kinetic_energy": "O 89%"}, {"frequency_cm-1": 409, "symmetry": "Eu (⊥ c)", "relative_intensity": 0, "raman_active": false, "kinetic_energy": "O 61%, Al 30%"}, {"frequency_cm-1": 414, "symmetry": "B1u", "relative_intensity": null, "raman_active": false, "kinetic_energy": "O 93%"}, {"frequency_cm-1": 425, "symmetry": "B1g", "relative_intensity": null, "raman_active": true, "kinetic_energy": "O 80%"}, {"frequency_cm-1": 439, "symmetry": "A2g", "relative_intensity": null, "raman_active": false, "kinetic_energy": "O 93%"}, {"frequency_cm-1": 442, "symmetry": "Eu (⊥ c)", "relative_intensity": 31, "raman_active": false, "kinetic_energy": "O 78%, Mo 19%"}, {"frequency_cm-1": 443, "symmetry": "Eg", "relative_intensity": null, "raman_active": true, "kinetic_energy": "O 77%, Mo 18%"}, {"frequency_cm-1": 445, "symmetry": "A2u (∥ c)", "relative_intensity": 3, "raman_active": false, "kinetic_energy": "O 90%"}, {"frequency_cm-1": 447, "symmetry": "B2g", "relative_intensity": null, "raman_active": true, "kinetic_energy": "O 95%"}, {"frequency_cm-1": 451, "symmetry": "B2u", "relative_intensity": null, "raman_active": false, "kinetic_energy": "O 100%"}, {"frequency_cm-1": 458, "symmetry": "A1g", "relative_intensity": null, "raman_active": true, "kinetic_energy": "O 100%"}, {"frequency_cm-1": 458, "symmetry": "A1u", "relative_intensity": null, "raman_active": false, "kinetic_energy": "O 98%"}, {"frequency_cm-1": 502, "symmetry": "B2g", "relative_intensity": null, "raman_active": true, "kinetic_energy": "O 55%, Al 45%"}, {"frequency_cm-1": 504, "symmetry": "A1u", "relative_intensity": null, "raman_active": false, "kinetic_energy": "O 50%, Al 49%"}, {"frequency_cm-1": 518, "symmetry": "Eu (⊥ c)", "relative_intensity": 14, "raman_active": false, "kinetic_energy": "O 51%, Al 45%"}, {"frequency_cm-1": 523, "symmetry": "B1u", "relative_intensity": null, "raman_active": false, "kinetic_energy": "O 52%, P 48%"}, {"frequency_cm-1": 528, "symmetry": "B1g", "relative_intensity": null, "raman_active": true, "kinetic_energy": "O 54%, P 46%"}, {"frequency_cm-1": 537, "symmetry": "Eg", "relative_intensity": null, "raman_active": true, "kinetic_energy": "O 43%, Al 27%, P 19%"}, {"frequency_cm-1": 540, "symmetry": "A2g", "relative_intensity": null, "raman_active": false, "kinetic_energy": "O 49%, P 49%"}, {"frequency_cm-1": 545, "symmetry": "A2u (∥ c)", "relative_intensity": 0, "raman_active": false, "kinetic_energy": "O 54%, P 43%"}, {"frequency_cm-1": 562, "symmetry": "Eu (⊥ c)", "relative_intensity": 0, "raman_active": false, "kinetic_energy": "O 46%, P 38%"}, {"frequency_cm-1": 576, "symmetry": "Eg", "relative_intensity": null, "raman_active": true, "kinetic_energy": "O 48%, Al 23%, P 20%"}, {"frequency_cm-1": 611, "symmetry": "B1u", "relative_intensity": null, "raman_active": false, "kinetic_energy": "O 54%, P 46%"}, {"frequency_cm-1": 633, "symmetry": "A1g", "relative_intensity": null, "raman_active": true, "kinetic_energy": "O 61%, P 38%"}, {"frequency_cm-1": 638, "symmetry": "A2g", "relative_intensity": null, "raman_active": false, "kinetic_energy": "O 59%, P 41%"}, {"frequency_cm-1": 657, "symmetry": "B2u", "relative_intensity": null, "raman_active": false, "kinetic_energy": "O 71%, P 29%"}, {"frequency_cm-1": 680, "symmetry": "A1u", "relative_intensity": null, "raman_active": false, "kinetic_energy": "O 39%, P 36%, Al 24%"}, {"frequency_cm-1": 685, "symmetry": "Eg", "relative_intensity": null, "raman_active": true, "kinetic_energy": "O 48%, P 32%"}, {"frequency_cm-1": 698, "symmetry": "B2g", "relative_intensity": null, "raman_active": true, "kinetic_energy": "O 49%, P 29%, Al 22%"}, {"frequency_cm-1": 701, "symmetry": "Eu (⊥ c)", "relative_intensity": 0, "raman_active": false, "kinetic_energy": "O 44%, P 29%, Al 22%"}, {"frequency_cm-1": 709, "symmetry": "A2u (∥ c)", "relative_intensity": 0, "raman_active": false, "kinetic_energy": "P 36%, Al 34%, O 29%"}, {"frequency_cm-1": 717, "symmetry": "B1g", "relative_intensity": null, "raman_active": true, "kinetic_energy": "P 37%, Al 33%, O 30%"}, {"frequency_cm-1": 721, "symmetry": "Eu (⊥ c)", "relative_intensity": 0, "raman_active": false, "kinetic_energy": "Al 35%, P 33%, O 32%"}, {"frequency_cm-1": 739, "symmetry": "Eg", "relative_intensity": null, "raman_active": true, "kinetic_energy": "Al 35%, P 33%, O 32%"}, {"frequency_cm-1": 975, "symmetry": "Eg", "relative_intensity": null, "raman_active": true, "kinetic_energy": "O 60%, P 39%", "motion": "stretches P–O"}, {"frequency_cm-1": 975, "symmetry": "A1g", "relative_intensity": null, "raman_active": true, "kinetic_energy": "O 86%"}, {"frequency_cm-1": 976, "symmetry": "A2u (∥ c)", "relative_intensity": 14, "raman_active": false, "kinetic_energy": "O 86%"}, {"frequency_cm-1": 976, "symmetry": "Eu (⊥ c)", "relative_intensity": 100, "raman_active": false, "kinetic_energy": "O 60%, P 39%", "motion": "stretches P–O"}, {"frequency_cm-1": 995, "symmetry": "B1g", "relative_intensity": null, "raman_active": true, "kinetic_energy": "O 66%, P 34%", "motion": "stretches P–O"}, {"frequency_cm-1": 997, "symmetry": "B1u", "relative_intensity": null, "raman_active": false, "kinetic_energy": "O 66%, P 34%", "motion": "stretches P–O"}, {"frequency_cm-1": 997, "symmetry": "A2g", "relative_intensity": null, "raman_active": false, "kinetic_energy": "O 78%"}, {"frequency_cm-1": 1019, "symmetry": "A1u", "relative_intensity": null, "raman_active": false, "kinetic_energy": "O 79%"}, {"frequency_cm-1": 1040, "symmetry": "Eu (⊥ c)", "relative_intensity": 7, "raman_active": false, "kinetic_energy": "O 74%, P 25%", "motion": "stretches P–O"}, {"frequency_cm-1": 1042, "symmetry": "Eg", "relative_intensity": null, "raman_active": true, "kinetic_energy": "O 74%, P 25%", "motion": "stretches P–O"}, {"frequency_cm-1": 1061, "symmetry": "B2g", "relative_intensity": null, "raman_active": true, "kinetic_energy": "O 75%, P 24%", "motion": "stretches P–O"}, {"frequency_cm-1": 1063, "symmetry": "B2u", "relative_intensity": null, "raman_active": false, "kinetic_energy": "O 92%", "motion": "stretches P–O"}, {"frequency_cm-1": 1085, "symmetry": "A1g", "relative_intensity": null, "raman_active": true, "kinetic_energy": "O 96%", "motion": "stretches P–O"}, {"frequency_cm-1": 1097, "symmetry": "A1u", "relative_intensity": null, "raman_active": false, "kinetic_energy": "O 91%", "motion": "stretches P–O"}, {"frequency_cm-1": 1128, "symmetry": "A2u (∥ c)", "relative_intensity": 38, "raman_active": false, "kinetic_energy": "O 69%, P 30%", "motion": "stretches P–O"}, {"frequency_cm-1": 1129, "symmetry": "B2g", "relative_intensity": null, "raman_active": true, "kinetic_energy": "O 86%", "motion": "stretches P–O"}, {"frequency_cm-1": 1130, "symmetry": "B1g", "relative_intensity": null, "raman_active": true, "kinetic_energy": "O 69%, P 31%", "motion": "stretches P–O"}, {"frequency_cm-1": 1138, "symmetry": "A2g", "relative_intensity": null, "raman_active": false, "kinetic_energy": "O 71%, P 27%", "motion": "stretches P–O"}, {"frequency_cm-1": 1139, "symmetry": "Eu (⊥ c)", "relative_intensity": 1, "raman_active": false, "kinetic_energy": "O 71%, P 28%", "motion": "stretches P–O"}, {"frequency_cm-1": 1143, "symmetry": "Eg", "relative_intensity": null, "raman_active": true, "kinetic_energy": "O 75%, P 23%", "motion": "stretches P–O"}, {"frequency_cm-1": 1145, "symmetry": "Eu (⊥ c)", "relative_intensity": 25, "raman_active": false, "kinetic_energy": "O 85%", "motion": "stretches P–O"}, {"frequency_cm-1": 1148, "symmetry": "Eg", "relative_intensity": null, "raman_active": true, "kinetic_energy": "O 81%", "motion": "stretches P–O"}, {"frequency_cm-1": 1165, "symmetry": "A1u", "relative_intensity": null, "raman_active": false, "kinetic_energy": "O 77%, P 19%", "motion": "stretches P–O"}, {"frequency_cm-1": 1173, "symmetry": "A2u (∥ c)", "relative_intensity": 0, "raman_active": false, "kinetic_energy": "O 64%, P 36%", "motion": "stretches P–O"}, {"frequency_cm-1": 1209, "symmetry": "A1g", "relative_intensity": null, "raman_active": true, "kinetic_energy": "O 74%, P 26%", "motion": "stretches P–O"}, {"frequency_cm-1": 1225, "symmetry": "B2u", "relative_intensity": null, "raman_active": false, "kinetic_energy": "O 73%, P 27%", "motion": "stretches P–O"}, {"frequency_cm-1": 1247, "symmetry": "B1u", "relative_intensity": null, "raman_active": false, "kinetic_energy": "O 71%, P 29%", "motion": "stretches P–O"}, {"frequency_cm-1": 1268, "symmetry": "A2g", "relative_intensity": null, "raman_active": false, "kinetic_energy": "O 69%, P 31%", "motion": "stretches P–O"}]}, "ground_state": {"method": "r²SCAN+U", "program": "dft", "energy_above_hull_meV_per_atom": 0, "magnetic_order": "antiferromagnetic"}, "notes_on_the_results": {"notes": ["Those differ slightly, which adds to the error of any difference between the runs, and can by itself fail a check.", "The field's k-mesh was a little too coarse. So HSE06's response is corrected by half of the change that PBEsol+U shows from that mesh to a converged one, since HSE06's electronic permittivity changed by about that share in our tests. Uncorrected, the mean electronic permittivity is 2.79. In our tests HSE06's electronic permittivity was 5% below the measured one in MnO, and 7 to 25% below PBEsol+U's in four oxides.", "The Born charges, as means over directions and each element's atoms, are 3.02 for Al, 4.78 for Mo, 4.17 for P and −1.79 for O. A line's dipole needn't follow from the mean Born charges, since their principal values run from 3.56 to 5.31 for P and from −4.03 to −0.55 for O."]}, "run_times": {"this_property": ["r²SCAN+U finite-difference Γ-point phonons with their ground state (52 atoms, 3×3×3 k-mesh, spin-polarised): 24 min on 16 vCPUs (AMD EPYC).", "r²SCAN+U single point with Berry-phase polarisation, 24 runs (52 atoms, 3×3×3 k-mesh, spin-polarised): 19 to 59 s each on 16 vCPUs (AMD EPYC), summing to 17 min.", "HSE06 single point (52 atoms, 4 k-points, spin-polarised): 4.5 min on 16 vCPUs (AMD EPYC).", "HSE06 DFPT permittivity and Born charges with their ground state (52 atoms, 4 k-points, spin-polarised): 32 min on 32 vCPUs (AMD EPYC).", "PBEsol+U single point, 2 runs (52 atoms, 3×3×3 k-mesh, spin-polarised): 21 to 28 s each on 16 vCPUs (AMD EPYC).", "PBEsol+U search for the lowest filling of the orbitals (52 atoms, 4 k-points, spin-polarised, light settings): 44 s on 4 vCPUs (AMD EPYC).", "PBEsol+U single point (52 atoms, 54 k-points, spin-polarised): 31 s on 16 vCPUs (AMD EPYC).", "PBEsol+U single point with band energies, 2 runs (52 atoms, 54 k-points, spin-polarised): 80 s (bands at 37 k-points) and 1.8 min (bands at 54 k-points) on 16 vCPUs (AMD EPYC).", "PBEsol+U DFPT permittivity and Born charges with their ground state (52 atoms, 4 k-points, spin-polarised): 2.5 min on 16 vCPUs (AMD EPYC).", "PBEsol+U DFPT permittivity and Born charges with their ground state (52 atoms, 3×3×3 k-mesh, further k-points of its own for the field's response, spin-polarised): 1.7 min on 16 vCPUs (AMD EPYC).", "Together these used 31 vCPU-hours."]}}